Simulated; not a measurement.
{"formula": "SrYSi4N7", "space_group": "P6_3mc", "property": "quasiparticle band gap", "method": {"name": "G₀W₀ from r²SCAN, without phonons or spin–orbit coupling, but for the values that name the coupling", "program": "dft", "known_error": "In our tests on 44 semiconductors without heavy atoms, none an oxide, G₀W₀ from r²SCAN missed the measured band gap by 0.15 eV on average, and was more often too wide."}, "notes": ["For the gap with spin–orbit coupling, each band edge is moved as the coupling moves it in r²SCAN.", "Excitons absorb light below this gap: by some tens of meV in a covalent semiconductor, by up to several tenths of an eV in an oxide, and by 1 to 4 eV where molecular ions or separate groups, such as NO₂⁻ or VO₄³⁻, hold them.", "The DFT code gives the quasiparticle levels, and our own scripts extrapolate them in plane waves and k-points and interpolate them onto a denser mesh of k-points."], "caution": "Some of these results are doubtful; see the notes after them.", "values": {"band_gap_eV": 4.79, "gap_type": "indirect", "valence_top_at": "M", "conduction_bottom_at": "Γ", "least_direct_gap_eV": 4.94, "least_direct_gap_at": "Γ", "numerical_error_eV": 0.07, "quasiparticle_weight_at_valence_top": 0.79, "quasiparticle_weight_at_conduction_bottom": 0.83, "gap_between_the_same_states_in_r²SCAN_eV": 3.43, "gap_between_the_same_states_with_bare_exchange_eV": 11.4, "band_gap_with_spin_orbit_eV": 4.79, "least_direct_gap_with_spin_orbit_eV": 4.94}, "structure": {"cell": {"a": 6.017, "c": 9.812}, "sites": [["Sr", "2b", "1/3", "2/3", 0], ["Y", "2b", "1/3", "2/3", 0.3696], ["Si", "2a", 0, 0, 0.4463], ["Si", "6c", 0.1738, 0.8262, 0.6791], ["N", "2a", 0, 0, 0.2556], ["N", "6c", 0.1527, 0.8473, 0.5065], ["N", "6c", 0.4882, 0.5118, 0.7309]], "relaxed_in": "r²SCAN", "starting_structure": "a calculated one from the Materials Project"}, "ground_state": {"method": "r²SCAN", "program": "dft", "energy_above_hull_meV_per_atom": 0, "band_gap_eV": 3.43, "magnetic_order": "none"}, "notes_on_the_results": {"notes": ["Those differ slightly, which adds to the error of any difference between the runs, and can by itself fail a check.", "On 24 k-points, with the screening and the empty bands cut off at 100 eV, G₀W₀'s gap is an unconverged 4.48 eV. Extrapolating the mesh, from 8 and 24 points, changes that by +0.03 eV. Extrapolating the basis, by runs with harder PAW files and cutoffs of up to 260 eV on a coarser mesh, and by a remainder that is fitted to higher cutoffs in small cells, changes it by +0.28 eV. The numerical error is about ±0.07 eV, mostly from the basis.", "Spin–orbit coupling changes r²SCAN's gap by under 0.02 eV."]}, "run_times": {"this_property": ["G₀W₀@r²SCAN quasiparticle energies with their ground state, 2 runs (26 atoms, 771 bands, 100 eV screening cutoff): 18 s (4 k-points) and 24 s (2×2×2 k-mesh) on 4 vCPUs (AMD EPYC).", "G₀W₀@r²SCAN quasiparticle energies with their ground state (26 atoms, 24 k-points, 771 bands, 100 eV screening cutoff): 57 s on 16 vCPUs (AMD EPYC).", "G₀W₀@r²SCAN quasiparticle energies with their ground state, 2 runs (26 atoms, 4 k-points): 2.0 min (824 bands, 105 eV screening cutoff) and 6.4 min (1,553 bands, 165 eV screening cutoff) on 4 vCPUs (AMD EPYC).", "G₀W₀@r²SCAN quasiparticle energies with their ground state (26 atoms, 4 k-points, 3,001 bands, 260 eV screening cutoff): 11 min on 16 vCPUs (AMD EPYC).", "r²SCAN single point with band energies (26 atoms, 48 k-points, bands at 4 k-points): 13 s on 4 vCPUs (AMD EPYC).", "r²SCAN+SOC single point with band energies (26 atoms, 48 k-points, with a search for the band edges over many further k-points): 21 s on 16 vCPUs (AMD EPYC).", "Together these used 3.9 vCPU-hours."]}}